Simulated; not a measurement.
{"formula": "C2HK5N4", "space_group": "P4/ncc", "property": "relaxed structure and formation energy", "method": {"name": "r²SCAN+rVV10", "program": "dft", "known_error": "On molecular and organic crystals with hydrogen in our tests, none with a Hubbard U, it put 14 formation energies 0.1 eV per atom below their measured enthalpies, and made volumes 5% too small, on average. Its competing phases and elements may have used any of our builds. Put on one zero, their energies agreed within 0.13 meV per atom in nine of ten, but about one magnetic run in fifty ended in another state."}, "notes": ["A learned potential took the relaxation's first steps, and DFT finished it. No distortion of lower symmetry was looked for, except any that an order of spins or orbitals brings, so the crystal may be unstable against one.", "The hull is built from a list of measured and predicted phases of these elements, in the same method. Most of those were relaxed by a learned potential and then loosely by DFT, which in a few left the potential's cell as it was.", "The groups are judged by their atoms' distances, and leave out bonds to metals.", "A label such as K1 counts that element's sites, in the structure's order.", "The formation energy is relative to bcc K, graphite, N₂ molecules and H₂ molecules.", "Our list of phases has no other structure of this formula, so none was compared.", "The gap in r²SCAN+rVV10 is typically 20 to 30% too narrow, by our tests."], "structure": {"origin_choice": 2, "cell": {"a": 8.982, "c": 10.915}, "sites": [["K", "4c", 0.25, 0.25, 0.1509], ["K", "16g", 0.0442, 0.6453, 0.1019], ["C", "8f", 0.1037, 0.8963, 0.25], ["N", "16g", 0.0551, 0.6532, 0.8478], ["H", "4c", 0.25, 0.25, 0.4023]], "relaxed_in": "r²SCAN+rVV10", "before_relaxation": {"source": "a measured one from the Crystallography Open Database", "space_group": "P4/ncc", "origin_choice": 2, "cell": {"a": 9.095, "c": 11.029}, "sites": [["K", "4c", 0.25, 0.25, 0.1527], ["K", "16g", 0.0448, 0.646, 0.1018], ["C", "8f", 0.1031, 0.8969, 0.25], ["N", "16g", 0.0559, 0.6504, 0.8465], ["H", "4c", 0.25, 0.25, 0.4]]}}, "values": {"formation_energy_eV_per_atom": -0.583, "energy_above_hull_meV_per_atom": 0, "cohesive_energy_eV_per_atom": 4.05, "band_gap_eV": 4.46, "gap_is_direct": true, "least_direct_gap_eV": 4.46, "density_g_per_cm3": 2.09, "volume_Å3_per_atom": 18.35, "magnetic_order": "none", "covalent_groups_of_non_metals_per_formula_unit": {"CN2": 2}, "dimensions_of_bonding": 3, "is_polar": false, "nearest_neighbours_Å": {"C–N": 1.24, "K–H": 2.71, "K–N": 2.78}, "neighbours": {"K1": "2 H at 2.71 and 2.74 Å and 4 N at 2.88 Å [KH₂N₄ octahedron]", "K2": "4 N at 2.78 to 2.92 Å, 1 H at 2.81 Å and 2 C at 2.82 and 3.06 Å [1 more N at 3.24 Å]", "C": "2 N at 1.24 Å (179° apart) and 4 K (2 at 2.82 and 2 at 3.06 Å)", "N": "1 C at 1.24 Å and 5 K at 2.78 to 2.92 Å", "H": "6 K (1 at 2.71, 1 at 2.74 and 4 at 2.81 Å)"}, "shortest_distances_of_other_pairs_Å": {"K–K": 3.48}, "lowest_mixture_of_other_formulas": [{"formula": "K2CN2", "space_group": "C2/m", "share_of_atoms": 0.833, "formation_energy_eV_per_atom": -0.634, "structure_is_from": "the Materials Project"}, {"formula": "KH", "space_group": "Fm-3m", "share_of_atoms": 0.167, "formation_energy_eV_per_atom": -0.309, "structure_is_from": "the Materials Project"}], "energy_above_that_mixture_meV_per_atom": -3}, "measured": ["Measured at an unlisted temperature: a = 9.095 Å and c = 11.029 Å (Niewa et al., Zeitschrift für Kristallographie - New Crystal Structures, 2001; COD 8101061). The relaxed volume is 3.5% smaller. In the measured cell, the relaxed fractional coordinates put every atom within 0.03 Å of its measured place.", "Measured: volume 19.01 Å³/atom (293 K, diffraction)."], "notes_on_the_results": {"notes": ["The relaxed crystal is itself among the listed phases, one from the Materials Project, and the Materials Project or the COD lists a sample in its space group.", "No moments survive from a start with parallel spins.", "The band gap is direct, at Γ. The conduction bands are as low at M, to within 0.01 eV."]}, "run_times": {"relaxation_and_ground_state": ["The learned potential PET-MAD, first guess at the structure, which DFT may not use (48 atoms): 14 s on 4 vCPUs (AMD EPYC).", "r²SCAN+rVV10 single point, 2 runs (48 atoms): 17 s (3×3×3 k-mesh, spin-polarised) and 17 s (54 k-points) on 16 vCPUs (AMD EPYC).", "r²SCAN+rVV10 relaxation (48 atoms, 3×3×3 k-mesh, 6 steps): 18 s on 16 vCPUs (AMD EPYC).", "r²SCAN+rVV10 single point with band energies, 2 runs (48 atoms, 3×3×3 k-mesh): 14 s (bands at 6 k-points) and 17 s (bands at 15 k-points) on 16 vCPUs (AMD EPYC).", "Together these used 23 vCPU-minutes."]}}